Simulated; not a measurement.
{"formula": "MnV2Te4", "space_group": "C2/m", "property": "orbital make-up of the electronic states", "method": {"name": "r²SCAN, with Löwdin's projections of the states", "program": "our DFT code", "known_error": "In our tests on 61 crystals, our DFT code and VASP agreed within 0.05 eV on a centre and 1 point on a share nine times in ten, but another choice of orbitals often changes a share by 10 to 60% of itself, and typically moves a centre by 0.1 eV, or by 0.3 for an early metal's d and 0.7 for a metal's p."}, "notes": ["Our DFT code projects the states on free atoms' orbitals, made orthogonal by Löwdin's method, and our own script averages over energy, so counts and shares are approximate.", "A shell's centre is the mean energy of the middle 80% of its filled states, over all its element's atoms, and its marks are the means around their 10% and 90% points. Its count includes its share of the bonds, so a formally empty shell has one too.", "Energies are from the Fermi level, and states are counted down to −12 eV, or −17 for V 3d, Te 5s and Te 5p. A shell may have gaps between its marks, so its centre is a mean and needn't be a level. Weight in a distant band can pull a mark far out, and the centre too.", "Densities of states are of both spins, and are converged to about 5%, except beside narrow peaks and in dips. Those at the Fermi level are averaged over about 0.1 eV, so beside a steep edge they take in its tail.", "The rest of the states lies in shells that aren't named, such as most elements' outer s, or in no orbital, as between the atoms. Most metals' empty p shells aren't projected on, so their neighbours' counts and shares take in part of that weight.", "These states are calculated without spin–orbit coupling, which would split Te 5p.", "The remaining notes are on the crystal's structure and ground state.", "r²SCAN can give a metal moments that are too large, or that the real one lacks, and can choose the wrong order."], "structure": {"cell": {"a": 14.534, "b": 4.002, "c": 6.786, "beta": 116.49}, "sites": [["Mn", "2a", 0, 0, 0], ["V", "4i", 0.2548, 0, 0.2969], ["Te", "4i", 0.1157, 0, 0.4587], ["Te", "4i", 0.3593, 0, 0.0189]], "relaxed_in": "r²SCAN", "starting_structure": "a calculated one from the Alexandria database"}, "values": {"filled_shells": {"Mn 3d": {"electrons_per_atom": 5.4, "centre_eV": -3.9, "lower_mark_eV": -4.9, "upper_mark_eV": -2.1}, "V 3d": {"electrons_per_atom": 3.8, "centre_eV": -1.76, "lower_mark_eV": -4.0, "upper_mark_eV": -0.7}, "Te 5s": {"electrons_per_atom": 1.8, "centre_eV": -11.57, "lower_mark_eV": -12.4, "upper_mark_eV": -9.2}, "Te 5p": {"electrons_per_atom": 4.6, "centre_eV": -3.21, "lower_mark_eV": -5.2, "upper_mark_eV": -1.4}}, "states_at_the_fermi_level_per_eV_per_atom": null, "mean_states_per_eV_per_atom_in_ranges_from_the_fermi_level": {"−1.5 to 0 eV": 0.57, "−0.3 to 0 eV": 0.16, "0 to 0.3 eV": 0.46, "0 to 1.5 eV": 0.63}, "shares_at_the_fermi_level_percent": {"V 3d": 64, "Te 5p": 29, "Mn 3d": 2, "Te 5s": 2, "the rest": 3}, "states_at_the_fermi_level_per_eV_per_atom_of_its_element": null}, "ground_state": {"method": "r²SCAN", "program": "our DFT code", "energy_above_hull_meV_per_atom": 11, "magnetic_order": "ferromagnetic"}, "notes_on_the_results": {"notes": ["No value is given for the states at the Fermi level, since the states vary too steeply with energy there for an average to describe them.", "Within 1.5 eV of the Fermi level the density of states, per eV and atom and averaged over about 0.1 eV, is highest (1.32) at +1.35 eV. Within 1.5 eV of the Fermi level it is lowest (0.15) at −0.15 eV."]}, "run_times": {"this_property": ["Our DFT code, r²SCAN single point with density of states (7 atoms, 486 k-points, 3,179-point k-mesh for the density of states, spin-polarised): 98 s on 16 vCPUs (AMD EPYC)."]}}